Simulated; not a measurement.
{"formula": "Ta4Co3", "space_group": "P6/mmm", "property": "Bader charges", "method": {"name": "r²SCAN, with Bader's analysis of the density", "program": "our DFT code", "known_error": "In our tests on over 100 crystals, our DFT code's and VASP's mean charges of an element differed by 0.01 e in the median, and by about 0.3 e at most, in perchlorates, where our DFT code's match a calculation with all the electrons."}, "notes": ["Sites are numbered by element in the order of the structure's list, and are given only where an element's atoms differ by 0.05 e or more.", "A Bader charge is not an oxidation state: in a salt it's usually smaller, and in an alloy it also counts how the atoms share the space.", "Our own script averages the atoms' charges, and gives any maximum of the density on a bond between two like atoms of a non-metal or metalloid to those atoms.", "Electrons between the atoms, as in an electride, count as an atom's unless the density has a maximum there.", "The values leave out spin–orbit coupling.", "The remaining notes are on the crystal's structure and ground state.", "r²SCAN puts the magnetic metals Cr, Fe and Co too low in energy beside many of their compounds, so one that has been made can seem unstable, most of all where that element is among its competing phases.", "r²SCAN can give a metal moments that are too large, or that the real one lacks, and can choose the wrong order."], "structure": {"cell": {"a": 4.843, "c": 5.028}, "sites": [["Ta", "2c", "1/3", "2/3", 0], ["Ta", "2e", 0, 0, 0.2506], ["Co", "3g", 0.5, 0, 0.5]], "relaxed_in": "r²SCAN", "starting_structure": "a calculated one from the Alexandria database"}, "values": {"mean_charges_e": {"Ta": 0.53, "Co": -0.71}, "charges_of_unlike_sites_e": {"Ta1": 0.47, "Ta2": 0.59}, "mean_basin_volumes_Å3": {"Ta": 15.6, "Co": 13.3}}, "ground_state": {"method": "r²SCAN", "program": "our DFT code", "energy_above_hull_meV_per_atom": 100, "magnetic_order": "antiferromagnetic"}, "run_times": {"this_property": ["Our DFT code, r²SCAN single point with Bader charges (14 atoms, 500 k-points, spin-polarised): 63 s on 16 vCPUs (Intel Xeon)."]}}